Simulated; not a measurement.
{"step": "CH3N(C)CHCH2* → CH3N(C)CHCH* + H*", "face": "CoAl(110)", "about": "Part of a network of reactions for the thermal atomic layer deposition of CoAl on itself. The slab was cut from the crystal at rev-vdW-DF2's lattice (a = 2.839 Å), and is 6.2 Å thick, with its lowest 50% of atoms held and Al and Co outermost. It's the face that NiAl and RhAl have lowest in rev-vdW-DF2, and its surface energy is 5% above that of CoAl's own lowest, (210), at the middle of the film's range of chemical potentials. In rev-vdW-DF2's tests of this slab with Cl, CO and an adatom, a finer k-mesh than the energies' moved an energy of adsorption by up to 0.02 eV (0.8%), a wider cell (where the site was the same) by 0.006 eV (0.3%), and more held layers by 0.04 eV (1.9%), where the percentages are of those energies' mean size. The clean slab has no moment in rev-vdW-DF2, but r²SCAN+rVV10 has a magnetic state that is 41 meV an atom lower, which isn't used.", "method": "Plane-wave PAW DFT in our DFT code. rev-vdW-DF2 made the structures and vibrations, from starts that learned potentials proposed, and r²SCAN+rVV10, optB88-vdW and RPBE are single points on those structures. optB88-vdW is close kin to rev-vdW-DF2, so their agreement shows little, and RPBE has no dispersion, so it binds large fragments too weakly. A star marks what is adsorbed. Each fragment is alone in its cell on a clean face, where a film that grows is crowded and rough. Energies are electronic, with no zero-point energy unless they say so. The slab is Al32Co32, with its lowest 32 atoms held, in a cell of 0.91 nm² by 25 Å, with a dipole correction. Its k-mesh is 2×2 shifted for structures and 3×3 shifted for energies, which are extrapolated from a Gaussian smearing of 0.2 eV. Each energy had a search for lower electronic states. rev-vdW-DF2's also tested for a magnet, and the other methods have spin only where it found one. Wavenumbers are with the slab held still, so by the reduced mass the stretch of a bond to one of its atoms is too low, by up to about half where that atom is much the lighter. Reactants and products are each at their lowest found, and apart, from runs that aren't among those timed here. Atoms count as bonded within 1.22 times the sum of their covalent radii plus 0.1 Å, and hollows of different stacking aren't told apart.", "search": "The learned potential PET-MAD began 18 scans and 40 guesses with the bonds half made, and refined the lowest, which it also tried at 24 other places. Another learned potential climbed from 32 copies of the lowest tops. DFT tried 3 of the lowest paths, and a lower one may exist. Moves between sites and conformers are taken to be faster than the step. One calculator jumped between all these structures, which is the likely cause of any warning on its trajectory's energy.", "known_errors": ["Against 15 barriers of small molecules on Ru, Rh, Ir and NiAl, derived from measurements (three are those of functionals that match molecular beams, one of them RPBE), the mean absolute error was 0.41 eV (46% of the mean size) in rev-vdW-DF2, 0.50 (55%) in r²SCAN+rVV10, 0.35 (39%) in optB88-vdW and 0.16 (18%) in RPBE. On average rev-vdW-DF2 put the 7 from the gas 0.56 eV (77%) too low, the 5 splittings on the surface 0.29 eV (31%) too low and the 3 recombinations 0.28 eV (22%) too high. In rev-vdW-DF2, 29 differences between them of over 0.2 eV (0.87 on average) were 58% off, and 86% had the right sign. So rev-vdW-DF2 missed our pass mark (0.2 eV and 25%, with differences under 50% off and 85% right in sign). RPBE met it. Trends between faces are barely tested. No measured case had a halogen, a precursor or a large ligand, or was on Mo or a silicide.", "A random 162 steps were searched again on PET-MAD alone, about three times as hard and from another seed. In rev-vdW-DF2 its top was over 0.1 eV lower (about 14% of a typical barrier) in 24, and that much higher in 11. Only 10 of the lower ones were converged saddles that lead to the products, and those were at most 0.5 eV lower.", "As a test of the program alone, VASP made r²SCAN+rVV10 single points on the same structures for 1099 steps of smaller fragments without spin. Its barriers differed from our DFT code's by a mean 0.004 eV (0.6% of their mean size), and by at most 0.03."], "outcome": "The top is a saddle that was converged on DFT's forces, with a negative curvature along its mode. DFT relaxations from its two sides gave the structures before and after it. Those could stop at 0.05 eV/Å, so either may be a shelf and no true minimum.", "top_above_the_reactants_eV": {"rev-vdW-DF2": 0.55, "r²SCAN+rVV10": 0.4, "optB88-vdW": 0.78, "RPBE": 0.95, "range": "0.55 eV, 82% of their mean size (0.38 eV without RPBE)"}, "reaction_energy_eV": {"rev-vdW-DF2": -0.86, "r²SCAN+rVV10": -1.06, "optB88-vdW": -0.66, "RPBE": -0.49, "range": "0.57 eV, 74% of their mean size (0.40 eV without RPBE)", "signs": "agree"}, "rates": {"about": "By transition-state theory, at kT/h over the highest in free energy of the top and the two sides, with no tunnelling, diffusion or count of equivalent paths. Where two fragments meet, a constant is per site, and is to be multiplied by both coverages. The adsorbate's atoms vibrate harmonically on a rigid slab, with imaginary modes and those under 50 cm⁻¹ raised to that, which understates the entropy of what is loosely bound.", "°C": [200, 300, 400], "forward": {"rev-vdW-DF2_zero_point_change_to_the_top_eV": -0.21, "rev-vdW-DF2_prefactor_over_the_top_at_300_°C_per_s": "1.6e+12", "log10_rate_constant_per_s": {"rev-vdW-DF2": [8.5, 9.2, 9.7], "r²SCAN+rVV10": [10.1, 10.5, 10.8], "optB88-vdW": [6.1, 7.2, 8.0], "RPBE": [4.2, 5.7, 6.7], "range": [5.9, 4.8, 4.1], "range_without_RPBE": [4.0, 3.3, 2.8]}}, "backward": {"rev-vdW-DF2_zero_point_change_to_the_top_eV": -0.01, "rev-vdW-DF2_prefactor_over_the_top_at_300_°C_per_s": "4.6e+12", "log10_rate_constant_per_s": {"rev-vdW-DF2": [-2.3, 0.3, 2.2], "r²SCAN+rVV10": [-2.9, -0.1, 1.8], "optB88-vdW": [-2.7, 0.0, 1.9], "RPBE": [-2.7, 0.0, 1.9], "range": [0.6, 0.4, 0.4], "range_without_RPBE": [0.6, 0.4, 0.4]}}}, "in_rev-vdW-DF2": {"apart": {"CH3N(C)CHCH2*": "C to 2 Al and 2 Co", "CH3N(C)CHCH*": "C to 2 Al and 2 Co (×2); H to 1 Co", "H*": "H to 2 Co"}, "along_the_path": {"before": {"eV_against_the_top_on_the_structures_mesh": -0.37, "parting_C9–H10_Å": 1.15, "bonded": "C to 2 Al and 2 Co; C to 1 Co; C to 1 Al and 2 Co; H to 1 Co"}, "top": {"eV_against_the_top_on_the_structures_mesh": 0.0, "parting_C9–H10_Å": 1.69, "bonded": "C to 2 Al and 2 Co; C to 1 Co; C to 1 Al and 2 Co; H to 1 Co"}, "after": {"eV_against_the_top_on_the_structures_mesh": -0.49, "parting_C9–H10_Å": 2.9, "bonded": "C to 2 Al and 2 Co; C to 1 Co; C to 1 Al and 2 Co; H to 1 Al and 2 Co"}}, "at_the_top": {"bonds_to_the_slab_Å": {"C1–Co(s)": [1.76, 1.99], "C1–Al(s)": [2.42, 2.5], "C7–Co(s)": [2.0], "C9–Co(s)": [1.96, 2.04], "C9–Al(s)": [2.21], "H10–Co(s)": [1.51]}, "own_bonds_Å": {"C1–N2": 1.35, "N2–C3": 1.46, "N2–C7": 1.45, "C7–C9": 1.45}, "bader_charge_e": -1.32, "bader_charges_e": {"C1": -0.23, "N2": -1.11, "C3": 0.34, "C7": 0.14, "C9": -0.54}, "work_function_eV": {"clean": 5.0, "with_it": 3.8}, "d_band_centre_of_the_bonded_atoms_when_clean_eV": -0.72, "moment_of_the_cell_μB": 0.49, "largest_move_of_a_slab_atom_Å": 0.22, "wavenumbers_cm-1": "739i 57 106 143 188 269 277 334 362 404 460 508 563 589 771 828 905 1029 1087 1125 1142 1195 1250 1369 1420 1425 1468 1855 2786 2924 2931 2998 3046", "structure_Å": "C1 0.00 0.00 1.21; N2 -0.52 -0.48 2.36; C3 -0.46 0.16 3.67; H4 -1.36 0.77 3.84; H5 0.43 0.80 3.69; H6 -0.39 -0.61 4.45; C7 -1.59 -1.33 1.87; H8 -2.59 -1.03 2.22; C9 -1.31 -2.67 1.39; H10 -2.79 -3.49 1.48; H11 -0.55 -3.22 1.99; Al(s) -1.78 1.20 -0.08; Al(s) 1.65 -1.26 -0.04; Co(s) -0.95 -1.24 -0.02; Co(s) 0.68 1.00 -0.08; Al(s) 0.06 -3.56 -0.10; Co(s) -2.46 -3.43 0.00"}}, "doubts": ["Some of these results are doubtful; see the notes after them."], "notes_on_the_results": {"doubts": ["CH3N(C)CHCH* has a moment, but r²SCAN+rVV10 would make the whole slab a magnet. So that method ran without spin, and its energy includes rev-vdW-DF2's change with spin, of -0.01 eV.", "CH3N(C)CHCH* had the program's warning on its electronic state: unconfirmed state.", "The top has a moment, but r²SCAN+rVV10 would make the whole slab a magnet. So that method ran without spin, and its energy includes rev-vdW-DF2's change with spin, of -0.00 eV.", "The top had the program's warning on its electronic state: unconfirmed state."]}, "run_times": ["a search for a fragment's poses with the learned potential PET-MAD (75 atoms): 519 s on 16 vCPUs (AMD EPYC).", "a search for a step's saddles with the learned potential PET-MAD (75 atoms): 348 s on 16 vCPUs (AMD EPYC).", "rev-vdW-DF2 search for a saddle and its ends in our DFT code, with the learned potential PET-MAD choosing the steps (75 atoms): 553 s on 16 vCPUs (AMD EPYC).", "rev-vdW-DF2 relaxation of a slab in our DFT code (64 atoms): 17 s on 16 vCPUs (AMD EPYC).", "rev-vdW-DF2 single point on a slab in our DFT code, with a search for lower electronic states, 4 runs (64 to 75 atoms): 11 to 770 s each on 16 vCPUs (AMD EPYC, Intel Xeon).", "r²SCAN+rVV10 single point on a slab in our DFT code, with a search for lower electronic states, 2 runs (64 to 75 atoms): 66 to 93 s each on 16 vCPUs (AMD EPYC).", "optB88-vdW single point on a slab in our DFT code, with a search for lower electronic states, 2 runs (64 to 75 atoms): 23 to 797 s each on 16 vCPUs (AMD EPYC).", "RPBE single point on a slab in our DFT code, with a search for lower electronic states, 2 runs (64 to 75 atoms): 18 to 456 s each on 16 vCPUs (AMD EPYC).", "searches for saddles and their ends with a learned potential, and not DFT (75 atoms): 18 s on one shared H100.", "rev-vdW-DF2 force constants of an adsorbate by finite differences in our DFT code, 2 runs (75 atoms): 605 to 929 s each on 16 vCPUs (Intel Xeon)."]}